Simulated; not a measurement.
{"formula": "Sc6AsS5", "space_group": "C2/m", "property": "surface energy and work function", "of": {"face": "(1 3 1)", "termination": "Sc6AsS5, with Sc6AsS5 at 2.63 Å beneath it as cut"}, "method": {"name": "r²SCAN on a slab", "program": "dft", "known_error": "In our r²SCAN tests, work functions were 0.2 eV too low on average and up to 0.7 (37 faces of 16 crystals), and five elements' mean surface energies within 21% of measurement; compounds' are untested."}, "notes": ["The surface stress is rough: in our test on one face of a metal, it went from 0.8 to 1.9 N/m with the mesh and the thickness.", "The cut breaks 12.1 Sc–S (2.61 to 2.63 Å), 8.4 Sc–Sc (3.68 to 3.70 Å) and 2.4 Sc–As (2.65 Å) bonds per nm², for the two new faces together.", "The slab is bare and stoichiometric. A learned potential (PET-OMat) chose its cut and starting positions, from which r²SCAN relaxed it. A reconstruction may have been missed, and no other thickness was tried."], "values": {"surface_energy_J_per_m2": 0.65, "work_function_eV": 2.85, "tensile_surface_stress_averaged_over_directions_N_per_m": 1.9, "outer_atoms_move_out_from_slab_middle_A": {"Sc": -0.19, "S": 0.1, "As": 0.29}}, "structure": {"cell": {"a": 6.437, "b": 11.146, "c": 6.441, "beta": 109.44}, "sites": [["Sc", "4i", 0.2518, 0, 0.7469], ["Sc", "8j", 0.2474, 0.3325, 0.747], ["As", "2a", 0, 0, 0], ["S", "2d", 0, 0.5, 0.5], ["S", "4g", 0, 0.333, 0], ["S", "4h", 0, 0.1662, 0.5]], "relaxed_in": "r²SCAN", "starting_structure": "a calculated one from the Alexandria database", "slab": {"atoms": 48, "thickness_A": 10.5, "surface_cell": {"a": 8.31, "b": 10.51, "gamma": 108.5}}}, "ground_state": {"method": "r²SCAN", "program": "dft", "energy_above_hull_meV_per_atom": 12, "magnetic_order": "none"}, "run_times": {"this_property": ["The learned potential PET-OMat, first guess at the structure, which DFT may not use (12 atoms): 9 s on 4 vCPUs (AMD EPYC).", "The learned potential PET-OMat, screening and relaxations of candidate slabs, 3 runs (at most 112 atoms): from 23 s (1 face) to 3.4 min (17 faces) on 16 vCPUs, summing to 4.2 min.", "r²SCAN relaxation in a fixed cell, 3 runs (cell with vacuum): from 24 s (24 atoms, 36 k-points, 6 steps) to 71 s (48 atoms, 20 k-points, 5 steps) on 16 vCPUs, summing to 2.1 min.", "r²SCAN single point, 3 runs: from 34 s (24 atoms, 81 k-points, cell with vacuum) to 42 s (48 atoms, 42 k-points, cell with vacuum) on 16 vCPUs (AMD EPYC), summing to 1.9 min.", "r²SCAN single point, 3 runs: from 80 s (12 atoms, 1,000 k-points) to 2.2 min (48 atoms, 40 k-points, cell with vacuum) on 4 vCPUs (Intel Xeon), summing to 5.4 min.", "Together these used 2.5 vCPU-hours.", "These runs were for 3 cuts of its faces together."]}}